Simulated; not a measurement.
{"formula": "CaAuAl", "space_group": "P-62m", "property": "orbital make-up of the electronic states", "method": {"name": "r²SCAN, with Löwdin's projections of the states", "program": "our DFT code", "known_error": "In our tests on 61 crystals, our DFT code and VASP agreed within 0.05 eV on a centre and 1 point on a share nine times in ten, but another choice of orbitals often changes a share by 10 to 60% of itself, and typically moves a centre by 0.1 eV, or by 0.3 for an early metal's d and 0.7 for a metal's p."}, "notes": ["Our DFT code projects the states on free atoms' orbitals, made orthogonal by Löwdin's method, and our own script averages over energy, so counts and shares are approximate.", "A shell's centre is the mean energy of the middle 80% of its filled states, over all its element's atoms, and its marks are the means around their 10% and 90% points. Its count includes its share of the bonds, so a formally empty shell has one too.", "Energies are from the Fermi level, and states are counted down to −12 eV, or −17 for Al 3p. A shell may have gaps between its marks, so its centre is a mean and needn't be a level. Weight in a distant band can pull a mark far out, and the centre too.", "Densities of states are of both spins, and are converged to about 5%, except beside narrow peaks and in dips. Those at the Fermi level are averaged over about 0.1 eV, so beside a steep edge they take in its tail.", "The rest of the states lies in shells that aren't named, such as most elements' outer s, or in no orbital, as between the atoms. Most metals' empty p shells aren't projected on, so their neighbours' counts and shares take in part of that weight.", "The empty d shell of Ca is projected on for the shares, and not for the counts.", "The d shell of Ca is wide enough to take in part of the neighbours' states, so its weight at the Fermi level can be too high.", "These states are calculated without spin–orbit coupling, which would split Au 5d."], "caution": "The crystal's structure or ground state is in some doubt; see the notes after the results.", "values": {"filled_shells": {"Au 5d": {"electrons_per_atom": 9.7, "centre_eV": -5.23, "lower_mark_eV": -6.0, "upper_mark_eV": -4.6}, "Al 3p": {"electrons_per_atom": 2.7, "centre_eV": -2.76, "lower_mark_eV": -6.4, "upper_mark_eV": -0.4}}, "states_at_the_fermi_level_per_eV_per_atom": 0.53, "mean_states_per_eV_per_atom_in_ranges_from_the_fermi_level": {"−1.5 to 0 eV": 0.42, "−0.3 to 0 eV": 0.4, "0 to 0.3 eV": 0.59, "0 to 1.5 eV": 0.42}, "shares_at_the_fermi_level_percent": {"Al 3p": 36, "Ca 3d": 34, "Au 5d": 5, "the rest": 25}, "states_at_the_fermi_level_per_eV_per_atom_of_its_element": {"Ca 3d": 0.53, "Au 5d": 0.086, "Al 3p": 0.57}}, "structure": {"cell": {"a": 7.189, "c": 4.279}, "sites": [["Ca", "3f", 0.4169, 0, 0], ["Au", "1a", 0, 0, 0], ["Au", "2d", "1/3", "2/3", 0.5], ["Al", "3g", 0.7666, 0, 0.5]], "relaxed_in": "r²SCAN", "starting_structure": "a calculated one from the Open Quantum Materials Database"}, "ground_state": {"method": "r²SCAN", "program": "our DFT code", "energy_above_hull_meV_per_atom": 53, "magnetic_order": "none"}, "notes_on_the_results": {"notes": ["Within 1.5 eV of the Fermi level the density of states, per eV and atom and averaged over about 0.1 eV, is highest (0.63) at −0.45 eV. It stays above half of that from −1.48 to +1.03 eV. Within 1.5 eV of the Fermi level it is lowest (0.19) at the upper end of that range.", "The remaining notes are on the crystal's structure and ground state.", "The crystal lies 53 meV per atom above another structure of this formula, one from the Materials Project in space group Pnma."]}, "run_times": {"this_property": ["Our DFT code, r²SCAN single point with density of states, 2 runs (9 atoms, 288 k-points, 1,815-point k-mesh for the density of states): 28 to 31 s each on 16 vCPUs (Intel Xeon).", "Of these, the runs added for the analysis of the shells (methods run: r²SCAN) used 8.3 vCPU-minutes.", "Of these, the runs added for the analysis of the Fermi level (methods run: r²SCAN) used 7.5 vCPU-minutes.", "A calculation may also rest on runs that weren't added for it."]}}